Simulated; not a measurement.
{"formula": "C10H16N2O3S4", "space_group": "C2/c", "property": "effective masses", "method": {"name": "r²SCAN+rVV10 without spin–orbit coupling or phonons, as the bare bands' conductivity masses, averaged over each edge's carriers at 300 K", "program": "The DFT code and BoltzTraP2 26.3.1"}, "notes": ["A carrier's mass is the harmonic mean over directions.", "The distance to the next band is the least at one k-point, among the states within 0.1 eV of the edge.", "A density-of-states mass gives the effective density of states at 300 K, and can lie under the conductivity mass where a band isn't parabolic.", "Values are capped at 50 mₑ. A heavier mass is only rough, and the interpolation's noise can make it far too light.", "Coordinates of k are in the reciprocal axes of the conventional cell.", "The remaining notes are on the crystal's structure and ground state.", "In a crystal of molecules, the gap in r²SCAN+rVV10 was typically 35 to 45% narrower than by G₀W₀ in our tests."], "values": {"electron_mass_mₑ": 9.3, "electron_masses_by_direction_mₑ": {"along b": 5.0, "along c": 9.0, "normal to the bc plane": "over 50"}, "electron_density_of_states_mass_mₑ": 8.9, "effective_density_of_conduction_states_at_300_K_per_cm3": 6.6e+20, "conduction_bottom_at": "near k = (1, 0.42, 0)", "distance_to_the_next_conduction_band_eV": 0.0, "hole_mass_mₑ": 24, "hole_masses_by_direction_mₑ": {"along b": 15, "at 4° from [10−1]": 24, "at 23° from the normal to the ab plane": "over 50"}, "hole_density_of_states_mass_mₑ": 16, "effective_density_of_valence_states_at_300_K_per_cm3": 1.6e+21, "valence_top_at": "near k = (1, 0.42, 0)", "distance_to_the_next_valence_band_eV": 0.0}, "structure": {"cell": {"a": 24.985, "b": 3.951, "c": 14.796, "beta": 104.6}, "sites": [["C", "8f", 0.0712, 0.0185, 0], ["C", "8f", 0.1101, 0.1318, 0.0875], ["C", "8f", 0.1251, 0.3799, 0.2364], ["C", "8f", 0.1658, 0.0953, 0.1157], ["C", "8f", 0.2042, 0.0492, 0.5635], ["H", "8f", 0.0181, 0.2194, 0.1769], ["H", "8f", 0.0323, 0.1779, 0.7738], ["H", "8f", 0.0423, 0.1665, 0.5155], ["H", "8f", 0.0467, 0.229, 0.9632], ["H", "8f", 0.0935, 0.0999, 0.4539], ["H", "8f", 0.184, 0.0611, 0.489], ["H", "8f", 0.2175, 0.3047, 0.5874], ["H", "8f", 0.2416, 0.105, 0.073], ["O", "4e", 0, 0.9723, 0.25], ["O", "8f", 0.0344, 0.3741, 0.1365], ["N", "8f", 0.0891, 0.2892, 0.1555], ["S", "8f", 0.1114, 0.4255, 0.8284], ["S", "8f", 0.1898, 0.2517, 0.2289]], "relaxed_in": "r²SCAN+rVV10", "starting_structure": "a measured one from the Crystallography Open Database"}, "ground_state": {"method": "r²SCAN+rVV10", "program": "dft", "energy_above_hull_meV_per_atom": 243, "magnetic_order": "none"}, "notes_on_the_results": {"notes": ["Electrons, whose edge lies at a point near k = (1, 0.42, 0): 5.00 mₑ along b, 8.99 along c and 78 normal to the bc plane, with a harmonic mean of 9.26. Their density-of-states mass, with all bands and valleys, is 8.86 mₑ. At the edge's own wavevector, the next band lies 0.09 eV higher. Among the states within 0.1 eV of the edge, that vertical distance falls to zero.", "Holes, whose edge lies at a point near k = (1, 0.42, 0): 14.6 mₑ along b, 23.6 at 4° from [10−1] and 63 at 23° from the normal to the ab plane, with a harmonic mean of 23.7. Their density-of-states mass, with all bands and valleys, is 16.0 mₑ. At the edge's own wavevector, the next band lies 0.04 eV lower. Among the states within 0.1 eV of the edge, that vertical distance falls to zero.", "The remaining notes are on the crystal's structure and ground state.", "Its volume ends 9% smaller than in the measured structure from which it began. The calculation leaves out thermal and zero-point expansion."], "on_the_method": {"known_error": "We have no test on crystals of molecules or on bands as narrow as its electrons' and holes', whose masses depend strongly on the functional, and whose real carriers often hop as small polarons."}}, "run_times": {"this_property": ["r²SCAN+rVV10 single point with band energies, 6 runs (70 atoms, 20 k-points): from 9 s (bands at 1 k-point) to 70 s (bands at 320 k-points) on 16 vCPUs, summing to 3.8 min.", "BoltzTraP2, band interpolation and Boltzmann transport (70 atoms, 8 bands, 167 irreducible k-points): 3 s on 4 vCPUs (AMD EPYC).", "Together these used 61 vCPU-minutes."]}}